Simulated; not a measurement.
{"kind": "the pinning of a ferroelectric domain wall by a point defect", "material": "HfO₂", "phase": "the polar orthorhombic phase (Pca2₁), with its long axis a, its polar and spacer layers of oxygen stacked along b, and its polar axis c. Its non-polar parent is taken as the cubic fluorite", "condition": "on its own relaxed lattice", "wall": "180° wall on (100), with the tetragonal pattern kept and the polar layers in register", "domains": "B is A under the operation (−a,b,−c) about a cation's site of the cubic fluorite. The tetragonal pattern is the oxygen columns' alternating shift along a.", "route": "As the wall moves, each oxygen stays within its own tetrahedron of cations.", "defect": "La in place of Hf paired with a vacancy of O, with a charge of +1", "site": "at (0.5, 0, 0.5) and (0.25, −0.25, 0.75) of the non-polar parent's cell. The oxygen's site has 3 cation neighbours in A and 3 in B", "method": "Plane-wave PAW DFT at 0 K, with no applied field and no zero-point energy, in our DFT code, whose builds are named with the runs below. The main method is r²SCAN+rVV10, on whose forces the structures were relaxed. The periodic cell has 192 sites and two walls, and is 42 Å long. Its vectors are held at the clean cell's, midway through a step. The defect repeats every 7.1 Å along the wall, one to 51 Å², and every energy is for that area. A uniform background balances its charge, with no correction. Its images make a charged sheet, whose field can attract a wall that is more polarisable than a domain. One wall was put at 6 places, 2.6 Å apart. At each, the defect began on its own site, wherever the switching had carried that, and its diffusion wasn't searched. Deep in a domain the defect lies 11.1 Å or more from either wall. Each time DFT relaxed it, the learned potential PET-MAD then relaxed 11 shaken copies, and DFT tried the lowest other forms that it found, and those from the wall's other places, if any. PET-MAD also relaxed up to 26 starts each time with one nearby oxygen moved by about 1 Å. DFT tried up to three low forms from those, and any like forms from the other places, short of a hop, which lowered none of the structures. Switching carries one part of the defect along, and a wall that leaves it behind wasn't calculated. A wall's stated distance leaves out any slide or lean of under a fifth of a step. At its lowest place, the host's moves and any empty site count from a clean cell whose wall lies only about there, which can shift them by 0.1 Å or more. A climbing elastic band joins each place to the next. It began on the clean wall's path, and on another too where PET-MAD found a lower one from other orders of the moving rows. The values in r²SCAN, PBEsol, LDA and HSE06 are single points on the main method's structures, stretched to each one's own lattice, which tend to agree better than separate relaxations would. Our DFT code's energies are on a shifted 2×2×1 k-mesh, at a cutoff of 540 eV (510 in HSE06). Its search for lower electronic states was on for each of those points, which were closed shells, without spin.", "numerical_checks": "For 55 cases in AlN, GaN and ZnO, a cell of 1.5 or 2 times the area, with longer columns, changed 54 bindings by 0.012 eV on average (7% of their mean size, and 0.15 eV at most, though some under 0.04 eV rose by half or more), and one by 0.22 eV, or 46% (GaN's N vacancy with a charge of +3, which took another form in the wider cell). But the barrier through the defect, less the clean wall's, fell in 46 of the 47 that have one, on average by about 100% of its mean size, and in nine enough to change its sign. For three defects in PbTiO₃, at 2.25 times the area, those two changes were 27% and 87%. For six at HfO₂'s Pbca wall, at twice the area, they were 7% and 104%, and for a charged vacancy the second changed sign. At another of HfO₂'s (010) walls three bindings fell by 8 to 38%, most for a charged vacancy that had held the wall partway through a step. So barriers, and such bindings, hold only for the cell that is named. Other walls of fluorites, and the niobates, hadn't been compared so. In 16 cases VASP's bindings on the same structures differed by 4% on average. Three times as many shaken copies changed none of 15 defects in AlN, HfO₂ and PbTiO₃ by over 1 meV, but shakes can miss a lower form altogether. Only fluorites can have had such starts, and the method says if they did. ", "lab_check": "No measured wall energy, barrier or binding energy was found for HfO₂ or ZrO₂, so these values are unchecked. Of the first twelve 180° walls calculated in Hf₀.₅Zr₀.₅O₂, the main method's lowest is the one that is locally Pbca, which is the one that has been imaged (PMC8814215). That is a weak test, since earlier calculations agree. A preprint's line scans find more La at two of HfO₂'s walls than in the domains (arXiv:2603.15041), and our mark, set beforehand, was that La paired with a vacancy binds by over 0.05 eV at more than half of the walls. It does so at four of the six that were calculated, one of them by only 0.07 eV, and the other two give no binding, since the vacancy hops. That too is weak, as it tests only a sign, and our rule for telling a hop was settled after those runs.", "doubts": ["A free wall's step shifts one domain by 0.7 Å against the other. The fixed cell hinders that, which favours places midway through a step.", "Some of these results are doubtful; see the notes after them."], "frame": "The wall lies in the xy plane, with the domain A above it and B below, and a step moves it upwards, so that B grows. From the non-polar parent, A's cations are shifted against its anions towards +x, and B's towards −x, and at a 90° wall both towards +z as well. A row is a line of atoms along x.", "energy_deep_in_B_less_that_deep_in_A_eV": {"r²SCAN+rVV10": 0.555, "r²SCAN": 0.48, "PBEsol": 0.466, "LDA": 0.551, "HSE06": 0.427}, "clean_wall's_barrier_eV": {"r²SCAN+rVV10": 0.308, "r²SCAN": 0.321, "PBEsol": 0.321, "LDA": 0.316, "HSE06": 0.337}, "as_the_wall_passes": {"states": ["defect deep in A", "wall 5.9 Å below the pair's middle", "top of band 1", "wall 3.4 Å below the pair's middle, after a hop", "top of band 2", "wall 4.6 Å above the pair's middle", "top of band 3", "wall 7.2 Å above the pair's middle", "defect deep in B"], "energies_eV": {"r²SCAN+rVV10": [0.0, -0.167, -0.163, -0.855, 0.526, 0.448, 0.86, 0.588, 0.555], "r²SCAN": [0.0, -0.139, -0.116, -0.759, 0.415, 0.37, 0.789, 0.507, 0.48], "PBEsol": [0.0, -0.135, -0.119, -0.718, 0.456, 0.371, 0.78, 0.493, 0.466], "LDA": [0.0, -0.163, -0.169, -0.792, 0.583, 0.46, 0.87, 0.584, 0.551], "HSE06": [0.0, -0.148, -0.131, -0.714, 0.365, 0.327, 0.747, 0.45, 0.427]}}, "in_r²SCAN+rVV10": {"clean_wall_energy_mJ_per_m2": 276, "single_domain": {"lattice_Å": {"a": 5.231, "b": 5.018, "c": 5.043}, "change_of_polarisation_as_the_wall_passes_by_Berry_phases_µC_per_cm2": 108.0}, "deep_in_A": {"La in place of Hf": {"distances_to_the_nearest_counter_ions_Å": [2.18, 2.22, 2.4, 2.41, 2.43, 2.44, 2.96, 3.12], "Bader_charge": 2.11}, "a vacancy of O": {"distances_of_the_nearest_counter_ions_from_the_empty_site_Å": [2.24, 2.25, 2.32, 3.27]}, "from_the_first_part_to_the_second_Å": [0.75, 0.91, -1.9], "furthest_move_of_a_host_atom": "O, by 0.36 Å"}, "deep_in_B": {"La in place of Hf": {"distances_to_the_nearest_counter_ions_Å": [2.22, 2.32, 2.36, 2.37, 2.38, 2.44, 2.45, 3.21], "Bader_charge": 2.13}, "a vacancy of O": {"distances_of_the_nearest_counter_ions_from_the_empty_site_Å": [2.27, 2.35, 2.39, 3.2]}, "from_the_first_part_to_the_second_Å": [1.84, 1.61, -2.07], "furthest_move_of_a_host_atom": "O, by 0.38 Å"}, "at_the_lowest_of_the_wall's_places": {"note": "The defect has left its named site here."}}, "from_the_last_filled_level_to_the_first_empty_one_on_the_k-mesh_deep_in_A_deep_in_B_and_at_the_lowest_place_eV": {"about": "The charged sheet bends the bands across this cell, which can narrow these by 1 eV or more, and in a squat cell its images can widen them. So they're neither the crystal's gap nor a lone defect's level.", "r²SCAN+rVV10": [2.72, 2.75, 4.04], "HSE06": [3.74, 3.76, 5.07], "with_the_walls_and_no_defect": {"r²SCAN+rVV10": 4.85, "HSE06": 6.02}}, "structure_in_r²SCAN+rVV10": {"about": "The atoms within 3.9 Å of the first-named part of the defect at the lowest of the wall's places, in Å from it. It has hopped there, and a vacancy's centre is still its old site.", "atoms": ["La 0.000 0.000 0.000", "O 0.615 1.976 0.798", "O -1.267 -1.120 1.525", "O 1.355 -1.576 -1.260", "O -2.214 0.859 -0.559", "O 1.351 -1.185 1.670", "O -1.309 -1.646 -1.305", "O 2.426 0.933 -0.867", "O -0.761 0.861 -2.718", "O -1.761 1.596 2.034", "O 0.543 -3.341 0.798", "Hf 2.493 -2.410 0.369", "Hf -2.511 -2.417 0.363", "Hf -2.604 -0.051 -2.354", "Hf 2.596 -0.252 -2.452", "Hf 0.005 -2.490 -2.584", "O 0.695 0.894 3.419", "Hf -0.007 -2.434 2.671", "Hf 2.533 2.600 0.363", "Hf -2.551 2.607 0.369", "Hf 0.110 2.648 -2.597", "Hf 0.042 2.650 2.657", "Hf -2.434 -0.068 3.018"]}, "notes_on_the_results": {"doubts": ["In 1 of the 9 states, which are marked below, an atom has entered the vacancy's cage of counter-ions or gone over halfway to its site, or lies over 1.8 Å off the clean wall's path. Their energies include that hop, so no binding, barrier or difference between the domains is given that would rest on them.", "Deep in A the search also found a form that is 0.31 eV lower in r²SCAN+rVV10. It isn't counted, since an atom had hopped or too much of the host had moved, so the form that is counted is only metastable.", "Beside the wall the search also found a form that is 0.23 eV under the lowest place in r²SCAN+rVV10. It isn't counted, since an atom had hopped or too much of the host had moved.", "At 2 of its places the flat wall was no minimum, and all or part of it moved with no barrier.", "The clean barrier in this cell is 12% below that of the same wall in its narrowest cell, for equal areas.", "Band 2 passes a form that lies at least 323 meV below both its ends (19% of its height), which the values leave out.", "Band 1 has a well on its way. Between its images the highest climbs, upwards and downwards, are 0.21 and 0.69 eV in r²SCAN+rVV10, while the other values count only its top and its ends.", "Band 2 has a well on its way. Between its images the highest climbs, upwards and downwards, are 1.70 and 0.42 eV in r²SCAN+rVV10, while the other values count only its top and its ends."]}, "run_times": ["r²SCAN+rVV10 relaxation of the unit cell in our DFT code, with starts or steps proposed by the learned potential PET-MAD, and its Berry phases (12 atoms): 73 s on 8 vCPUs (AMD EPYC).", "r²SCAN+rVV10 relaxations and elastic bands of a clean wall in our DFT code, with starts or steps proposed by the learned potential PET-MAD (96 atoms): 3,454 s on 8 vCPUs (AMD EPYC).", "r²SCAN+rVV10 single points in our DFT code, with a search for lower electronic states (96 atoms): 697 s on 8 vCPUs (AMD EPYC).", "r²SCAN+rVV10 relaxations and elastic bands of the clean wall in the defect's cell, in our DFT code, with starts or steps proposed by the learned potential PET-MAD (192 atoms): 2,606 s on 32 vCPUs (AMD EPYC).", "r²SCAN+rVV10 relaxations of the defect with the wall at one place, in our DFT code, with starts or steps proposed by the learned potential PET-MAD, 8 runs (191 atoms): 370 to 1,380 s each on 16 vCPUs (AMD EPYC, Intel Xeon).", "r²SCAN+rVV10 relaxations in our DFT code, where the defect's forms at the wall's places differed, from each other's, 2 runs (191 atoms): 2,357 to 2,634 s each on 16 vCPUs (AMD EPYC, Intel Xeon).", "a search by the learned potential PET-MAD for forms of the defect with one anion moved far, and r²SCAN+rVV10 relaxations in our DFT code of any low ones, 8 runs (191 atoms): 237 to 2,697 s each on 16 vCPUs (AMD EPYC, Intel Xeon).", "r²SCAN+rVV10 elastic bands of one step of the wall, in our DFT code, with starts or steps proposed by the learned potential PET-MAD, 3 runs (191 atoms): 1,812 to 12,971 s each on 16 vCPUs (AMD EPYC, Intel Xeon).", "r²SCAN+rVV10 single points in our DFT code, with a search for lower electronic states, 2 runs (191 to 192 atoms): 1,169 to 3,023 s each on 16 vCPUs (AMD EPYC).", "r²SCAN relaxation of the unit cell in our DFT code, with starts or steps proposed by the learned potential PET-MAD, and its Berry phases (12 atoms): 61 s on 8 vCPUs (AMD EPYC).", "r²SCAN single points in our DFT code, with a search for lower electronic states, 2 runs (191 to 192 atoms): 1,146 to 2,360 s each on 16 vCPUs (AMD EPYC).", "PBEsol relaxation of the unit cell in our DFT code, with starts or steps proposed by the learned potential PET-MAD, and its Berry phases (12 atoms): 63 s on 8 vCPUs (AMD EPYC).", "PBEsol single points in our DFT code, with a search for lower electronic states, 2 runs (191 to 192 atoms): 296 to 856 s each on 16 vCPUs (AMD EPYC, AMD EPYC 9755).", "LDA relaxation of the unit cell in our DFT code, with starts or steps proposed by the learned potential PET-MAD, and its Berry phases (12 atoms): 55 s on 8 vCPUs (AMD EPYC).", "LDA single points in our DFT code, with a search for lower electronic states, 2 runs (191 to 192 atoms): 282 to 665 s each on 16 vCPUs (AMD EPYC, Intel Xeon).", "HSE06 relaxation of the unit cell in our DFT code, with starts or steps proposed by the learned potential PET-MAD (12 atoms): 63 s on 8 vCPUs (AMD EPYC).", "HSE06 single points in our DFT code, with a search for lower electronic states, 2 runs (191 to 192 atoms): 195 to 256 s each on one H100."]}